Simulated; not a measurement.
{"property": "adsorption energy", "adsorbate": "H2S", "adsorbate_name": "hydrogen sulfide", "adsorbate_formula": "H2S", "surface": "bare α-MoO₃(010)", "series": ["Adsorption of the hydrides of Si, P, S and Cl on bare α-MoO₃(010), changing the element", "Adsorption of H2S and the thiols, RSH, on bare α-MoO₃(010), changing the group R", "Adsorption of H2S on bare oxides, changing the oxide"], "definition": "The energy of the slab with one adsorbate, less those of the relaxed clean slab and the free adsorbate, so that a negative one means binding. It has no zero-point, thermal or spin–orbit term.", "method": "Plane-wave PAW DFT, with a dipole correction and Gaussian smearing of 0.01 eV, extrapolated to none. r²SCAN+rVV10 relaxed the slabs at a cutoff of 570 eV with a shifted 2×2 mesh. rev-vdW-DF2, RPBE-D3, HSE06-D3 and ωB97M-V are self-consistent single points on those structures, at 510 eV (570 for ωB97M-V). D3 is the dftd3 library's, with zero damping for RPBE and Becke–Johnson damping for HSE06. The free adsorbate is in a box, at Γ. The DFT code's cutoffs are the middle of a smooth edge, and its single points have its search for lower electronic states. The slab's runs have no spin, and that with the adsorbate was tested for a magnetic state.", "slab": "The slab was cut from the bulk crystal, with one double layer of octahedra, of which the lower Mo and two in three of their O are held. Its cell has 54 O and 18 Mo, and one adsorbate on one side, which is 0.77 per nm².", "search": "The learned potential PET-MAD with D3 proposed poses from 80 starts and 24 further moves. DFT took a few steps in 10 trials, and went on to relax 4. The search was for the whole molecule, and didn't look for its reactions, whose products may lie much lower. Starts were put in contact, so a barrier may lie between the gas and a structure here.", "known_errors": "Against 25 measured energies of small molecules on bare MgO, TiO₂ and ZnO, r²SCAN+rVV10 passed our check. It missed them by 0.12 eV on average (20% of their mean), always binding too strongly, and changes between like cases by 0.08 eV (23%). The other methods' errors in the energies were 9% in rev-vdW-DF2, 17% in RPBE-D3, 24% in HSE06-D3 and 19% in ωB97M-V. None of those adsorbates had S, so this case counts as unchecked. In 76 adsorptions of molecules on silicon and, less often, its oxide and nitride, mostly weak ones, the mean differences from our values corrected to CCSD(T) were 8% (0.05 eV) for r²SCAN+rVV10, 10% for rev-vdW-DF2, 12% for ωB97M-V, 15% for RPBE-D3 and 17% for HSE06-D3. In 70 random cases, two searches that were at least as thorough as this one differed by over 0.05 eV in five (by up to 1.2 eV, or about 50%), and in a sixth only one of them found a minimum with the molecule whole. So a lower structure is missed in a few per cent or more. In 25 cases, 1.3 to 2 times the area moved the energy by 0.02 eV on average (1%), and 0.19 at most. In 27 cases on nine crystalline faces, a slab half as thick again moved it by 0.01 eV on average (1%) and 0.08 at most, but on rutile TiO₂(110) the thickness moved it by up to 0.3 eV (12%).", "notes": ["The face's indices are those of the setting Pbnm. The slab is one sheet, which is too thin for a step that removes Mo."], "adsorption_energy_eV": {"r²SCAN+rVV10": -0.24, "rev-vdW-DF2": -0.19, "RPBE-D3": -0.19, "HSE06-D3": -0.24, "ωB97M-V": -0.22}, "agreement": "The 5 functionals agree on the sign. They span 0.05 eV, or 21% of r²SCAN+rVV10's value.", "in_r²SCAN+rVV10": {"geometry": {"about": "A bond here is a distance within 0.4 Å of the sum of two covalent radii, or 0.3 Å with H.", "binding": "No atom of it is within bonding distance of the surface, and it has no ordinary hydrogen bond.", "pair_that_comes_nearest_to_a_bond_ang": {"adsorbate S to surface O": 3.19}, "height_of_its_lowest_S_over_the_outermost_O_ang": 1.69, "its_most_changed_bonds_free_and_adsorbed_ang": {"S–H": [[1.341, 1.342], [1.341, 1.341]]}, "largest_move_in_the_slab_but_for_H_ang": {"O": 0.1}, "shortest_distance_to_its_periodic_images_ang": 9.73}, "parts_of_the_energy_eV": {"straining_the_slab": 0.02, "straining_the_adsorbate": 0.0, "joining_the_two_in_those_shapes": -0.26}, "rVV10's_term_within_the_whole_eV": -0.13, "bader_charges_e": {"net_on_the_adsorbate's_atoms": 0.05}, "dipole_of_the_free_adsorbate_debye": 1.01, "shift_of_the_vacuum_level_on_adsorption_eV": -0.14, "vibrations": {"about": "Harmonic and unscaled. The slab is fixed. Modes against the surface are rough, and those under 100 cm⁻¹ aren't listed.", "free_per_cm": [2717, 2702, 1202], "adsorbed_per_cm": [2715, 2700, 1192, 249, 218, 124], "change_of_zero_point_energy_on_adsorption_eV": 0.05}, "structure": {"about": "In Å, from the slab's nearest atom, with z along the outward normal.", "cell_ang": [[11.036, 0.0, 0.0], [0.0, 11.71, 0.0], [0.0, 0.0, 23.0]], "adsorbate": ["S 1.86 -1.97 1.68", "H 3.17 -2.09 1.95", "H 1.88 -0.66 1.95"], "nearest_atoms_of_the_slab": ["O 0.00 0.00 0.00", "O 3.77 -3.99 -0.01", "O 3.82 0.01 0.00", "O 0.00 -4.00 -0.02", "O 3.74 -2.05 -1.86", "O 0.05 -2.05 -1.85", "Mo 3.74 -3.79 -1.67", "Mo 0.05 0.12 -1.66", "Mo 3.75 0.12 -1.67", "O 1.90 -0.19 -2.17"]}}, "orbital_levels_from_the_vacuum_eV": {"about": "A thin slab's edges differ from a thick crystal's, and may be those of either face. An empty level within 1.2 eV of the vacuum is left out.", "r²SCAN+rVV10": {"clean_slab_over_the_whole_zone": {"highest_filled": -8.9, "lowest_empty": -6.58}, "free_adsorbate": {"highest_filled": -6.54}, "clean_slab_on_the_mesh": {"highest_filled": -9.01, "lowest_empty": -6.4}, "with_the_adsorbate_on_the_mesh": {"highest_filled": -6.84, "lowest_empty": -6.25, "shares_of_those_on_the_adsorbate": [0.94, 0.0]}}, "HSE06": {"clean_slab_over_the_whole_zone": {"highest_filled": -9.62, "lowest_empty": -6.35}, "free_adsorbate": {"highest_filled": -7.17}, "clean_slab_on_the_mesh": {"highest_filled": -9.74, "lowest_empty": -6.15}, "with_the_adsorbate_on_the_mesh": {"highest_filled": -7.37, "lowest_empty": -6.04, "shares_of_those_on_the_adsorbate": [0.94, 0.0]}}}, "runs_below": "They are those on the slab with its adsorbate, and any that ran out of memory. The references' had like inputs, and are left out with their warnings. The first steps were stopped after six on purpose, which the DFT code can call a failure.", "run_times": ["search for poses with the learned potential PET-MAD-S 1.6.0 and D3 (75 atoms): 806 s on 16 vCPUs (AMD EPYC).", "r²SCAN+rVV10 first steps from several poses in the DFT code, 3 runs (75 atoms): 241 to 553 s each on 8 vCPUs (AMD EPYC).", "r²SCAN+rVV10 relaxation, 3 runs (75 atoms): 85 to 418 s each on 8 vCPUs (AMD EPYC, Intel Xeon).", "r²SCAN+rVV10 forces at displaced structures, for vibrations, in the DFT code (75 atoms): 810 s on 8 vCPUs (AMD EPYC).", "r²SCAN+rVV10 single point (75 atoms): 778 s on 8 vCPUs (AMD EPYC).", "rev-vdW-DF2 and RPBE single points (75 atoms): 66 s on 8 vCPUs (AMD EPYC).", "HSE06 single point (75 atoms): 19 s on one H200.", "ωB97M-V single point (75 atoms): 33 s on one H200."]}